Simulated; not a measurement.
{"formula": "Ni2RhPdGe2", "space_group": "P4mm", "property": "relaxed structure and formation energy", "method": {"name": "r²SCAN", "program": "dft", "known_error": "On alloys and other crystals with few anions or none in our tests, it missed measured formation enthalpies by 0.05 eV per atom and volumes by 1.5% on average. Its competing phases and elements may have used any of our builds. Put on one zero, their energies agreed within 0.13 meV per atom in nine of ten, but about one magnetic run in fifty ended in another state."}, "notes": ["A learned potential took the relaxation's first steps, and DFT finished it. No distortion of lower symmetry was looked for, except any that an order of spins or orbitals brings, so the crystal may be unstable against one.", "The hull is built from a list of measured and predicted phases of these elements, in the same method. Most of those were relaxed by a learned potential and then loosely by DFT, which in a few left the potential's cell as it was.", "In our tests the cohesive energies of 22 transition metals missed by 0.4 eV per atom on average, and a compound carries its elements' errors in proportion.", "The states at the Fermi level are averaged over about 0.1 eV.", "A label such as Ge1 counts that element's sites, in the structure's order.", "Our list of phases has no other structure of this formula, so none was compared."], "values": {"formation_energy_eV_per_atom": -0.436, "energy_above_hull_meV_per_atom": 0, "cohesive_energy_eV_per_atom": 4.87, "band_gap_eV": 0.0, "states_at_fermi_level_per_eV_per_atom": 0.36, "unenhanced_sommerfeld_coefficient_mJ_per_K2_per_mol_of_atoms": 0.86, "density_g_per_cm3": 9.92, "volume_Å3_per_atom": 13.16, "magnetic_order": "none", "dimensions_of_bonding": 3, "is_polar": true, "nearest_neighbours_Å": {"Ni–Ge": 2.37, "Pd–Ge": 2.44, "Rh–Ge": 2.44}, "neighbours": {"Ni": "4 Ge at 2.37 Å, 4 Ni at 2.52 Å, 2 Pd at 2.86 Å and 2 Rh at 2.86 Å [cuboctahedron]", "Rh": "5 Ge (1 at 2.44 and 4 at 2.61 Å), 4 Ni at 2.86 Å and 4 Pd at 3.07 Å", "Pd": "5 Ge (1 at 2.44 and 4 at 2.61 Å), 4 Ni at 2.86 Å and 4 Rh at 3.07 Å", "Ge1": "4 Ni at 2.37 Å, 1 Rh at 2.44 Å and 4 Pd at 2.61 Å", "Ge2": "4 Ni at 2.37 Å, 1 Pd at 2.44 Å and 4 Rh at 2.61 Å"}, "shortest_distances_of_other_pairs_Å": {"Rh–Rh": 3.56, "Pd–Pd": 3.56, "Ge–Ge": 3.56}, "lowest_mixture_of_other_formulas": [{"formula": "NiPdGe", "space_group": "P4/nmm", "share_of_atoms": 0.5, "formation_energy_eV_per_atom": -0.437, "structure_is_from": "the Materials Project"}, {"formula": "NiRhGe", "space_group": "Pnma", "share_of_atoms": 0.5, "formation_energy_eV_per_atom": -0.426, "structure_is_from": "OQMD"}], "energy_above_that_mixture_meV_per_atom": -5}, "structure": {"cell": {"a": 3.558, "c": 6.239}, "sites": [["Ni", "2c", 0.5, 0, 0], ["Rh", "1a", 0, 0, 0.3587], ["Pd", "1b", 0.5, 0.5, 0.6415], ["Ge", "1a", 0, 0, 0.7498], ["Ge", "1b", 0.5, 0.5, 0.2498]], "relaxed_in": "r²SCAN", "before_relaxation": {"source": "a calculated one from the Open Quantum Materials Database", "space_group": "P4mm", "cell": {"a": 3.592, "c": 6.317}, "sites": [["Ni", "2c", 0.5, 0, 0], ["Rh", "1a", 0, 0, 0.3592], ["Pd", "1b", 0.5, 0.5, 0.6414], ["Ge", "1a", 0, 0, 0.7494], ["Ge", "1b", 0.5, 0.5, 0.251]]}}, "notes_on_the_results": {"notes": ["The formation energy is relative to ferromagnetic fcc Ni, fcc Rh, fcc Pd (ferromagnetic in r²SCAN, unlike the real metal; the moments lower that metal by about 10 meV per Pd atom) and diamond Ge.", "The relaxed crystal is itself among the listed phases, one from OQMD.", "No lower state came from starting with parallel spins."]}, "run_times": {"relaxation_and_ground_state": ["The learned potential PET-OMat, first guess at the structure, which DFT may not use (6 atoms): 10 s on 4 vCPUs (AMD EPYC).", "r²SCAN single point, 5 runs (6 atoms): from 10 s (384 k-points, light settings) to 24 s (1,152 k-points) on 4 vCPUs (Intel Xeon), summing to 82 s.", "r²SCAN relaxation (6 atoms, 486 k-points, 6 steps): 26 s on 4 vCPUs (Intel Xeon).", "r²SCAN single point with band energies (6 atoms, 576 k-points, bands at 260 k-points): 37 s on 4 vCPUs (Intel Xeon).", "Together these used 10 vCPU-minutes."]}}